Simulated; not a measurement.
{"material": "amorphous SiO₂/largely crystalline HfO₂ with an oxide layer of 75% Sn and 25% Ca", "family": "dipole layers between amorphous silica and largely crystalline hafnia", "design": {"dopant": "Ca", "codopant": "Sn", "share": 75}, "added_cations_1e14_per_cm2": {"Ca": 1.81, "Sn": 5.44}, "method": "Learned potentials made this structure. NEP89 quenched the two films, and PET-MAD relaxed them, and then, with every mass set to 25 u, melted the middle of the stack at 5000 K, held it at 3200 K for 4.5 ps, cooled it to 1400 K in 9 ps and then to 100 K, and relaxed it. r²SCAN at 500 eV (PAW, Γ point, dipole correction) then relaxed it for up to 12 steps, towards 0.12 eV/Å. Atoms tagged 0 stayed where the potentials put them, and those tagged 2 moved as one body. The undoped stacks' and crystalline oxides' values were calculated beforehand in the DFT code, with the same PAW files. A threshold shift is the vacuum step of a blank, which is the same stack with a layer of HfO₂, less this stack's.", "check_against_measurements": "This method missed its check: for six elements, differences between mean shifts were 0.32 V off, where 0.25 was allowed and predicting no change gives 0.44. That supports a large change's direction, and not its size. The other quantities are unchecked. No measured shift was compared for Ca. No measured shift was compared for Sn.", "limits": "There is no silicon channel, gate metal or fixed charge, and the layer was put at the interface by hand. The potentials have no explicit long-range electrostatics. PET-MAD's energies favour large dipoles more than r²SCAN's do, so it probably exaggerates differences between layers. The slab's free faces can set its gap. The melt's height is fixed by an assumed volume for each oxide, which the added thickness mostly repeats.", "note": "This is one small glass. Its step scatters from glass to glass by 0.6 to 1.2 V, depending on the layer, so only the mean of many is a prediction. A state's shares are as the DFT code divides it among the atoms, and another division would give other shares.", "zero_of_the_shifts": "The blank only adds HfO₂ to HfO₂, which should shift nothing, yet its vacuum step lies 0.26 ± 0.05 V from that of the stack with no layer, for an unknown cause. So the zero of these shifts is unsure by about that much, and those from the blank were mostly more negative than the measured ones. This layer's mean shift is negative from the blank and positive from the stack with no layer, so the calculation doesn't show which way it moves a threshold.", "threshold_shift_of_all_cells_V": {"mean": -0.205, "standard_error": 0.081, "cells": 120, "mean_from_the_stack_with_no_layer": 0.043}, "r2SCAN": {"vacuum_step_hafnia_less_silica_eV": -1.577, "slab_gap_eV": 2.995, "highest_filled_state_shares": {"O": 0.96, "Si": 0.0, "Hf": 0.01, "Ca": 0.01, "Sn": 0.02}, "lowest_empty_state_shares": {"O": 0.62, "Si": 0.01, "Hf": 0.04, "Ca": 0.01, "Sn": 0.32}, "threshold_shift_V": 0.693, "largest_force_left_eV_per_angstrom": 0.642, "dopants": {"Ca": {"effective_coordination_number": 4.89, "oxygen_bond_angstrom": 2.308, "share_of_its_oxygens_on_Si": 0.1, "share_of_its_oxygens_on_Hf": 0.8}, "Sn": {"effective_coordination_number": 4.79, "oxygen_bond_angstrom": 2.013, "share_of_its_oxygens_on_Si": 0.09, "share_of_its_oxygens_on_Hf": 0.73}}, "Si_O_Si_bridges": 46, "oxygens_on_one_Si": 4, "O_O_bonds": 0}, "structure_from_the_learned_potentials": {"cell_angstrom": [10.5, 10.5, 29.0], "elements": "O Si O O O O Si O O O Si O O Si O O Si Si Si O O Si O O O Si Si O Si O O O Si O O Si Si O O Si O Si O Si O O O O Si Si O O Si O O Si O O Si O O O O O O O Si O O O Si O O O Hf O O O O O Hf O O Hf O O Hf O O O Hf O O O Hf O O O Hf O Hf O O O O O O O O O O O Hf O O Hf Hf Hf O O Hf O O Hf Hf Hf Hf Hf Hf Hf O O O Hf Hf Hf O O O O O O Hf O O Ca O O O Sn O O O Sn O Sn Sn Ca O Sn O O Sn O O O", "tags": "0100100010110011011101001011001101001001100010000001001000010111011011111122122211121122122121122121112221121222221121222221212221111111211112121111111111111111111111", "positions_angstrom": [[7.891, 5.193, 6.345], [9.26, 1.902, 10.405], [6.822, 0.282, 8.075], [1.609, 0.13, 8.025], [1.94, 1.562, 10.274], [0.536, 1.276, 5.904], [8.693, 3.921, 7.009], [8.406, 7.182, 8.046], [3.562, 9.124, 11.913], [0.491, 7.145, 7.939], [8.772, 4.759, 10.101], [7.758, 1.752, 9.881], [2.058, 3.404, 5.395], [9.74, 7.282, 8.985], [9.679, 6.122, 10.119], [7.113, 8.944, 9.902], [4.563, 2.6, 8.284], [2.244, 8.527, 11.191], [1.876, 5.713, 11.94], [7.229, 5.114, 10.366], [5.439, 8.671, 7.778], [9.918, 9.578, 11.094], [3.94, 5.146, 5.256], [1.858, 6.798, 5.666], [2.528, 5.53, 10.391], [4.308, 0.776, 5.955], [6.015, 5.924, 11.066], [1.024, 9.597, 11.329], [6.03, 9.64, 8.929], [7.02, 7.79, 5.872], [6.142, 9.817, 12.175], [10.001, 8.614, 19.434], [7.302, 1.797, 8.341], [9.827, 8.757, 9.678], [4.41, 7.724, 5.51], [0.564, 7.515, 6.342], [7.178, 8.73, 11.511], [9.622, 7.086, 5.714], [4.414, 2.258, 5.206], [3.225, 2.214, 11.052], [9.559, 0.661, 11.385], [1.221, 1.483, 8.828], [6.127, 2.892, 8.381], [3.434, 6.524, 5.992], [5.458, 5.061, 12.321], [3.928, 3.719, 7.329], [5.436, 10.142, 5.598], [4.317, 1.161, 7.547], [8.194, 6.815, 6.466], [3.628, 3.622, 5.74], [8.135, 2.38, 7.057], [1.606, 7.315, 12.019], [0.884, 2.815, 6.324], [3.536, 6.479, 7.602], [10.14, 1.575, 9.091], [1.424, 10.497, 6.403], [8.848, 4.271, 8.57], [2.868, 0.084, 5.667], [5.616, 8.594, 6.161], [9.343, 3.443, 10.943], [0.703, 9.109, 6.085], [6.588, 7.269, 11.787], [2.682, 5.572, 13.396], [4.865, 10.203, 9.884], [10.112, 3.799, 6.236], [4.047, 2.803, 9.792], [3.403, 6.53, 9.319], [1.507, 2.741, 7.84], [4.921, 6.328, 9.913], [8.729, 8.874, 12.007], [4.701, 10.191, 11.506], [2.748, 7.993, 9.715], [4.786, 8.949, 17.96], [4.678, 6.344, 17.933], [10.162, 0.621, 22.264], [8.414, 10.004, 21.977], [10.34, 0.854, 19.992], [6.662, 9.682, 23.789], [8.413, 7.281, 21.785], [8.41, 2.031, 21.778], [10.152, 4.864, 18.529], [10.128, 3.457, 19.99], [4.769, 3.588, 17.981], [4.911, 8.535, 23.366], [1.719, 1.032, 17.937], [2.957, 1.988, 15.194], [1.411, 8.537, 23.37], [1.41, 4.758, 21.98], [6.613, 0.812, 20.013], [4.911, 10.006, 21.975], [8.411, 3.282, 23.364], [3.111, 3.452, 19.827], [8.412, 4.756, 21.978], [10.152, 6.128, 20.146], [8.325, 7.368, 19.72], [3.163, 1.99, 23.734], [3.166, 7.241, 23.742], [1.321, 6.142, 18.103], [6.662, 5.87, 22.269], [3.082, 0.917, 20.173], [10.355, 10.11, 18.029], [6.805, 1.083, 16.354], [4.909, 4.757, 21.978], [6.658, 7.242, 23.737], [6.66, 1.99, 23.732], [3.187, 6.128, 20.029], [8.265, 5.377, 12.964], [4.908, 7.282, 21.782], [2.816, 4.524, 16.152], [4.909, 2.031, 21.778], [10.158, 1.989, 23.737], [1.411, 10.006, 21.977], [3.161, 0.621, 22.263], [1.408, 7.284, 21.788], [10.258, 1.281, 16.25], [8.414, 2.215, 19.66], [8.413, 8.534, 23.368], [1.411, 2.492, 16.269], [3.16, 9.683, 23.79], [1.408, 2.034, 21.78], [4.91, 3.282, 23.364], [10.163, 9.681, 23.793], [10.159, 7.239, 23.746], [1.428, 7.531, 19.609], [10.161, 5.872, 22.272], [1.412, 2.26, 19.711], [1.41, 3.284, 23.366], [6.663, 0.619, 22.262], [3.16, 5.872, 22.27], [5.012, 2.447, 19.657], [3.728, 7.701, 15.346], [6.796, 3.312, 19.788], [6.841, 8.671, 19.42], [3.21, 3.797, 14.104], [4.94, 7.442, 19.657], [3.223, 4.816, 18.234], [6.66, 4.43, 23.792], [6.626, 6.257, 20.183], [9.706, 8.891, 16.608], [8.698, 6.325, 17.96], [0.478, 4.98, 12.247], [10.161, 4.429, 23.794], [6.559, 10.277, 18.149], [3.159, 4.43, 23.794], [0.754, 3.577, 14.724], [4.94, 2.246, 16.253], [9.99, 6.199, 15.274], [2.821, 3.23, 12.216], [8.839, 3.349, 17.808], [9.856, 4.692, 13.865], [5.16, 3.761, 14.619], [6.988, 8.582, 16.666], [8.247, 3.504, 14.803], [8.462, 2.118, 16.275], [1.636, 8.976, 18.086], [8.566, 7.318, 16.18], [5.292, 7.508, 16.369], [1.883, 6.604, 15.489], [4.156, 1.153, 11.881], [6.654, 4.852, 13.944], [1.249, 3.586, 18.013], [6.811, 6.326, 15.407], [3.21, 10.125, 18.624], [8.482, 0.632, 18.212], [3.228, 8.622, 20.014], [4.784, 0.933, 18.162]]}, "structure_after_r2SCAN": {"cell_angstrom": [10.5, 10.5, 29.0], "elements": "O Si O O O O Si O O O Si O O Si O O Si Si Si O O Si O O O Si Si O Si O O O Si O O Si Si O O Si O Si O Si O O O O Si Si O O Si O O Si O O Si O O O O O O O Si O O O Si O O O Hf O O O O O Hf O O Hf O O Hf O O O Hf O O O Hf O O O Hf O Hf O O O O O O O O O O O Hf O O Hf Hf Hf O O Hf O O Hf Hf Hf Hf Hf Hf Hf O O O Hf Hf Hf O O O O O O Hf O O Ca O O O Sn O O O Sn O Sn Sn Ca O Sn O O Sn O O O", "tags": "0100100010110011011101001011001101001001100010000001001000010111011011111122122211121122122121122121112221121222221121222221212221111111211112121111111111111111111111", "positions_angstrom": [[7.891, 5.193, 6.345], [9.26, 1.858, 10.372], [6.822, 0.282, 8.075], [1.609, 0.13, 8.025], [1.897, 1.535, 10.293], [0.536, 1.276, 5.904], [8.693, 3.921, 7.009], [8.406, 7.182, 8.046], [3.547, 8.947, 11.919], [0.491, 7.145, 7.939], [8.778, 4.754, 10.118], [7.748, 1.711, 9.885], [2.058, 3.404, 5.395], [9.74, 7.282, 8.985], [9.678, 6.121, 10.109], [7.111, 8.943, 9.918], [4.563, 2.6, 8.284], [2.216, 8.431, 11.139], [2.088, 5.594, 11.67], [7.207, 5.08, 10.333], [5.439, 8.671, 7.778], [9.935, 9.552, 11.11], [3.94, 5.146, 5.256], [1.858, 6.798, 5.666], [2.691, 5.466, 10.138], [4.308, 0.776, 5.955], [6.046, 5.95, 11.042], [1.032, 9.522, 11.396], [6.03, 9.64, 8.929], [7.02, 7.79, 5.872], [6.103, 9.746, 12.196], [10.815, 8.239, 18.832], [7.302, 1.797, 8.341], [9.833, 8.755, 9.687], [4.41, 7.724, 5.51], [0.564, 7.515, 6.342], [7.191, 8.714, 11.52], [9.622, 7.086, 5.714], [4.414, 2.258, 5.206], [3.235, 2.108, 11.026], [9.596, 0.643, 11.373], [1.221, 1.483, 8.828], [6.127, 2.892, 8.381], [3.434, 6.524, 5.992], [5.569, 5.032, 12.328], [3.928, 3.719, 7.329], [5.436, 10.142, 5.598], [4.317, 1.161, 7.547], [8.194, 6.815, 6.466], [3.628, 3.622, 5.74], [8.135, 2.38, 7.057], [1.524, 7.136, 11.778], [0.884, 2.815, 6.324], [3.536, 6.479, 7.602], [10.129, 1.542, 9.054], [1.424, 10.497, 6.403], [8.848, 4.271, 8.57], [2.868, 0.084, 5.667], [5.616, 8.594, 6.161], [9.326, 3.387, 10.911], [0.703, 9.109, 6.085], [6.688, 7.223, 11.827], [2.99, 5.617, 13.031], [4.839, 10.122, 9.893], [10.112, 3.799, 6.236], [4.078, 2.681, 9.79], [3.489, 6.589, 9.241], [1.507, 2.741, 7.84], [4.992, 6.466, 9.921], [8.733, 8.883, 12.028], [4.651, 10.053, 11.507], [2.768, 8.014, 9.65], [5.561, 8.578, 17.395], [5.49, 6.006, 17.286], [10.945, 0.24, 21.578], [9.197, 9.623, 21.292], [11.118, 0.489, 19.336], [7.445, 9.301, 23.103], [9.196, 6.9, 21.099], [9.193, 1.65, 21.092], [10.941, 4.506, 17.803], [10.925, 3.09, 19.268], [5.41, 3.129, 17.196], [5.694, 8.154, 22.68], [2.402, 0.645, 17.28], [3.545, 2.068, 14.59], [2.194, 8.156, 22.684], [2.194, 4.377, 21.294], [7.361, 0.438, 19.344], [5.694, 9.624, 21.289], [9.194, 2.901, 22.678], [3.894, 3.09, 19.183], [9.195, 4.375, 21.292], [10.926, 5.728, 19.46], [9.121, 6.978, 19.055], [3.946, 1.609, 23.048], [3.949, 6.86, 23.056], [2.054, 5.81, 17.441], [7.444, 5.489, 21.583], [3.854, 0.543, 19.481], [11.1, 9.755, 17.428], [7.554, 0.735, 15.743], [5.692, 4.376, 21.293], [7.441, 6.861, 23.051], [7.444, 1.609, 23.046], [3.98, 5.756, 19.344], [8.705, 5.279, 12.555], [5.691, 6.901, 21.096], [3.705, 4.759, 15.5], [5.692, 1.65, 21.092], [10.941, 1.608, 23.051], [2.194, 9.625, 21.291], [3.944, 0.24, 21.577], [2.191, 6.903, 21.102], [10.897, 0.748, 15.515], [9.183, 1.85, 18.978], [9.196, 8.153, 22.682], [1.946, 2.062, 15.645], [3.943, 9.302, 23.104], [2.191, 1.652, 21.094], [5.693, 2.901, 22.678], [10.946, 9.3, 23.107], [10.942, 6.858, 23.06], [2.188, 7.162, 18.958], [10.944, 5.491, 21.586], [2.204, 1.93, 19.041], [2.193, 2.903, 22.68], [7.446, 0.238, 21.576], [3.943, 5.491, 21.585], [5.748, 2.07, 18.936], [4.376, 7.786, 14.818], [7.542, 2.925, 19.019], [7.679, 8.285, 18.69], [4.002, 3.957, 13.678], [5.735, 7.081, 19.004], [4.023, 4.505, 17.538], [7.444, 4.049, 23.106], [7.41, 5.892, 19.508], [10.431, 8.494, 16.069], [9.448, 5.946, 17.292], [0.838, 4.611, 11.816], [10.944, 4.048, 23.108], [7.325, 9.928, 17.483], [3.942, 4.049, 23.108], [0.984, 3.403, 14.626], [5.54, 1.634, 15.486], [10.582, 6.049, 14.647], [3.033, 3.261, 12.092], [9.666, 2.933, 17.104], [10.306, 4.464, 13.443], [5.898, 3.278, 14.11], [7.644, 8.342, 15.924], [8.795, 3.172, 14.175], [9.193, 1.756, 15.571], [2.41, 8.579, 17.378], [9.174, 7.054, 15.586], [5.923, 7.246, 15.735], [2.442, 6.713, 15.086], [4.067, 0.994, 11.881], [7.231, 4.541, 13.556], [2.106, 3.256, 17.299], [7.393, 5.975, 14.978], [3.951, 9.73, 17.969], [9.245, 0.244, 17.598], [3.969, 8.251, 19.369], [5.514, 0.519, 17.481]]}, "run_times": ["melt and quench of 2 cells with the learned potential PET-MAD, 64 runs (166 atoms): 2,030 to 5,473 s each on 4 vCPUs (AMD EPYC, Intel Xeon).", "r²SCAN relaxation, 126 runs (166 atoms): 122 to 878 s each on 16 vCPUs (AMD EPYC, Intel Xeon).", "HSE06 single point, 4 runs (166 atoms): 543 to 712 s each on 16 vCPUs (AMD EPYC, Intel Xeon)."]}